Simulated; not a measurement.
{"formula": "LaSc2O4", "space_group": "Cmcm", "property": "electric field gradients and quadrupole couplings", "method": {"name": "r²SCAN", "program": "dft", "known_error": "In our tests on 74 crystals, 83 quadrupole couplings of various elements lay typically 10% from the measured ones, and within 25% four times in five, though small ones can be far off."}, "notes": ["The gradients are for atoms at rest. Vzz is the tensor's principal value of largest size. A coupling is the size of eQVzz/h, for the isotope's tabulated quadrupole moment Q (Stone, IAEA, INDC(NDS)-0833, 2021). A site's number counts its element's sites in the structure's order."], "caution": "Some of these results are doubtful; see the notes after them.", "values": {"sites": {"La": {"Vzz_1e21_V_per_m2": 10.5, "asymmetry": 0.33, "isotope": "139La", "quadrupole_coupling_size_MHz": 52.2, "highest_NQR_line_MHz": 11.1}, "Sc": {"Vzz_1e21_V_per_m2": -2.5, "asymmetry": 0.53, "Vzz_axis": "towards a neighbouring O", "isotope": "45Sc", "quadrupole_coupling_size_MHz": 13.3, "highest_NQR_line_MHz": 2.77}, "O1": {"Vzz_1e21_V_per_m2": -1.09, "asymmetry": 0.01, "isotope": "17O", "quadrupole_coupling_size_MHz": 0.672, "highest_NQR_line_MHz": 0.202}, "O2": {"Vzz_1e21_V_per_m2": -1.16, "asymmetry": 0.16, "isotope": "17O", "quadrupole_coupling_size_MHz": 0.72, "highest_NQR_line_MHz": 0.215}, "O3": {"Vzz_1e21_V_per_m2": -1.97, "asymmetry": 0.04, "isotope": "17O", "quadrupole_coupling_size_MHz": 1.22, "highest_NQR_line_MHz": 0.365}}}, "structure": {"cell": {"a": 3.218, "b": 10.473, "c": 10.577}, "sites": [["La", "4c", 0, 0.117, 0.25], ["Sc", "8f", 0, 0.3685, 0.0666], ["O", "4a", 0, 0, 0], ["O", "4c", 0, 0.4426, 0.25], ["O", "8f", 0, 0.2678, 0.6072]], "relaxed_in": "r²SCAN", "starting_structure": "a calculated one from the Alexandria database"}, "ground_state": {"method": "r²SCAN", "program": "dft", "energy_above_hull_meV_per_atom": 71, "magnetic_order": "none"}, "notes_on_the_results": {"notes": ["At La, O1, O2 and O3, a coarser mesh of k-points may change the gradient by up to a quarter, or by 0.04 × 10²¹ V/m² where it is small."]}, "run_times": {"this_property": ["r²SCAN single point with electric field gradients, 2 runs (14 atoms): 7 s (576 k-points) and 11 s (1,176 k-points) on 16 vCPUs (AMD EPYC)."]}}